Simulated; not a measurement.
{"formula": "Rb3Sm3ZrSe8", "space_group": "R-3m", "property": "band gap", "method": {"name": "HSE06, without phonons or spin–orbit coupling", "program": "our DFT code", "known_error": "In our tests on six semiconductors with 4f electrons in the core, HSE06's gap was narrower than the measured one, mostly an edge of absorption, by 0.35 eV on average and by up to 0.6."}, "notes": ["Real 4f levels can lie within the gap, and absorb light below it.", "The remaining notes are on the crystal's structure and ground state.", "Sm is calculated as trivalent, with its 4f electrons held in the core, so their moment and levels are left out. Its PAW file is pslibrary's, regenerated with an added f projector that was set by agreement with VASP.", "Sm's empty 4f level may really lie below the conduction band, and narrow the gap."], "values": {"band_gap_eV": 2.17, "gap_type": "direct", "valence_top_at": "Γ", "conduction_bottom_at": "Γ", "least_direct_gap_eV": 2.17}, "structure": {"cell": {"a": 8.332, "c": 24.143}, "sites": [["Rb", "9d", 0.5, 0, 0.5], ["Sm", "9e", 0.5, 0, 0], ["Zr", "3a", 0, 0, 0], ["Se", "6c", 0, 0, 0.2662], ["Se", "18h", 0.1568, 0.8432, 0.064]], "relaxed_in": "r²SCAN+rVV10", "starting_structure": "a calculated one from the Alexandria database"}, "ground_state": {"method": "r²SCAN+rVV10", "program": "our DFT code", "energy_above_hull_meV_per_atom": 13, "band_gap_eV": 1.71, "magnetic_order_without_4f_moments": "none"}, "run_times": {"this_property": ["Our DFT code, HSE06 single point with band energies (15 atoms, 25 k-points, bands at 3 k-points): 2.6 min on 16 vCPUs (Intel Xeon)."]}}